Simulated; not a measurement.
{"formula": "Ta3Mo4Cr", "space_group": "P4/mmm", "property": "Bader charges", "method": {"name": "r²SCAN, with Bader's analysis of the density", "program": "our DFT code", "known_error": "In our tests on over 100 crystals, our DFT code's and VASP's mean charges of an element differed by 0.01 e in the median, and by about 0.3 e at most, in perchlorates, where our DFT code's match a calculation with all the electrons."}, "notes": ["Sites are numbered by element in the order of the structure's list, and are given only where an element's atoms differ by 0.05 e or more.", "A Bader charge is not an oxidation state: in a salt it's usually smaller, and in an alloy it also counts how the atoms share the space.", "Our own script averages the atoms' charges, and gives any maximum of the density on a bond between two like atoms of a non-metal or metalloid to those atoms.", "Electrons between the atoms, as in an electride, count as an atom's unless the density has a maximum there.", "The values leave out spin–orbit coupling.", "The remaining notes are on the crystal's structure and ground state.", "r²SCAN puts the magnetic metals Cr, Fe and Co too low in energy beside many of their compounds, so one that has been made can seem unstable, most of all where that element is among its competing phases."], "structure": {"cell": {"a": 3.167, "c": 12.69}, "sites": [["Ta", "1a", 0, 0, 0], ["Ta", "2g", 0, 0, 0.2553], ["Mo", "2h", 0.5, 0.5, 0.129], ["Mo", "2h", 0.5, 0.5, 0.3857], ["Cr", "1b", 0, 0, 0.5]], "relaxed_in": "r²SCAN", "starting_structure": "a calculated one from the Alexandria database"}, "values": {"mean_charges_e": {"Ta": 0.57, "Mo": -0.47, "Cr": 0.19}, "charges_of_unlike_sites_e": {"Mo1": -0.57, "Mo2": -0.37}, "mean_basin_volumes_Å3": {"Ta": 15.2, "Mo": 17.4, "Cr": 12.2}}, "ground_state": {"method": "r²SCAN", "program": "our DFT code", "energy_above_hull_meV_per_atom": 100, "magnetic_order": "none"}, "run_times": {"this_property": ["Our DFT code, r²SCAN single point with Bader charges (8 atoms, 676 k-points): 36 s on 4 vCPUs (Intel Xeon)."]}}